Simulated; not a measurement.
{"material": "amorphous Si₀.₆Sc₀.₄O₁.₈ on GaN", "family": "amorphous insulators on GaN and silicon carbide", "design": {"channel": "GaN", "host": "Si", "guest": "Sc", "share": 0.4, "nitrogen": 0}, "what": "one periodic stack of amorphous Si₀.₆Sc₀.₄O₁.₈ and GaN(0001), with two interfaces", "formula": "Ga120Sc16H18N120O81Si24", "method": "Quenched from the melt with the learned potential PET-MAD, and partly relaxed in r²SCAN with the channel's inner planes held. The barriers use this stack's line-up, HSE06 edges for the channel, and dielectric-dependent PBE0 edges for the vibrating glass. The channel is two mirrored halves, whose backs are capped with hydrogen and face each other across a gap.", "check_against_measurements": {"summary": "Barriers for holes were compared with 18 photoemission values from three groups, mostly of simple oxides on GaN. A change of insulator within one group's values was 0.63 eV off, against 1.03 eV for predicting no change, but among the metal oxides alone it was hardly better than predicting no change. Barriers for electrons failed the same check (1.6 eV off, no better than no change), and oxynitrides, the interface's own dipole and the other properties are unchecked.", "properties": {"barrier for holes": {"bar": "missed, with an error in a change of 0.63 eV, where 0.5 was allowed and predicting no change gives 1.03", "least_change_taken_as_resolved": "0.65 eV"}}, "failed": {"barrier for electrons": "an error in a change of 1.63 eV, against a bar of 0.50 and 1.60 for predicting no change"}}, "known_limit": "Against 12 measured cases on GaN and SiC, ten of this method's conduction edges were within about 0.8 eV, as often high as low. MgO's was about 3 eV too low, and that of an oxide of Al and Ti 1.5 eV too high. So a change in the barrier for electrons between insulators was no better than predicting none.", "caveats": ["By our own rule, a cell is partly crystallised if its cations' strongest Bragg peak is over half a perfect crystal's. Glassy ones have 0.15 to 0.4 of it, and some lie between.", "The hybrid's gaps of these glasses can miss those of real films by about 2 eV either way. Silica's is 9.9 eV against a measured 8.9 (Afanas'ev and Stesmans, 2000), and MgO's barriers on GaN are 2.3 eV for holes and 0.1 for electrons, against a measured 1.2 and 2.8 (Supardan and colleagues, 2019)."], "against_photoemission": "This very pair wasn't compared. In the check's SiO₂ on GaN, the barrier for holes is within 0.1 eV of the median of 2 series of measurements (whose values span 1.2 eV). This design may miss by another amount.", "quench_ps": 13.8, "partly_crystallised": false, "strongest_bragg_peak_of_the_cations": 0.231, "barriers_ev": {"electrons": 3.576, "holes": 1.123}, "r2scan_gap_at_one_k_point_ev": 1.872, "largest_force_left_ev_angstrom": 0.234, "structure_from_learned_potential": {"lattice_angstrom": [[9.567, 5.524, 0.0], [-9.567, 5.524, 0.0], [0.0, 0.0, 46.947]], "sites_fractional": [["Ga", 0.0013, 0.499, 0.5958], ["Ga", 0.1701, 0.83, 0.5947], ["Ga", 0.9997, 0.9937, 0.5986], ["Ga", 0.1641, 0.3272, 0.6008], ["Ga", 0.3339, 0.6631, 0.5967], ["Ga", 0.3277, 0.1602, 0.5989], ["Ga", 0.4978, 0.4981, 0.5968], ["Ga", 0.6641, 0.8301, 0.598], ["Ga", 0.4966, 0.9986, 0.5959], ["Ga", 0.6638, 0.329, 0.597], ["Ga", 0.8282, 0.6656, 0.5951], ["Ga", 0.8273, 0.1614, 0.5999], ["N", 0.1685, 0.6623, 0.5825], ["N", 0.3336, 0.0005, 0.5823], ["N", 0.1635, 0.1623, 0.5849], ["N", 0.327, 0.4932, 0.5839], ["N", 0.4979, 0.8331, 0.5839], ["N", 0.4964, 0.3288, 0.5853], ["N", 0.6632, 0.6651, 0.5823], ["N", 0.8326, 0.9976, 0.5856], ["N", 0.6643, 0.164, 0.5835], ["N", 0.8301, 0.4967, 0.5842], ["N", 0.0012, 0.828, 0.5832], ["N", 0.9961, 0.3273, 0.5858], ["Ga", 0.1674, 0.6662, 0.5415], ["Ga", 0.334, 0.001, 0.5415], ["Ga", 0.1664, 0.1664, 0.5432], ["Ga", 0.3316, 0.4984, 0.5426], ["Ga", 0.4998, 0.8333, 0.5422], ["Ga", 0.4991, 0.3323, 0.5428], ["Ga", 0.6658, 0.6667, 0.5416], ["Ga", 0.8334, 0.9999, 0.5433], ["Ga", 0.6669, 0.1664, 0.5422], ["Ga", 0.8328, 0.4995, 0.5421], ["Ga", 0.0004, 0.8333, 0.5419], ["Ga", 0.9999, 0.3315, 0.5433], ["N", 0.0, 0.5, 0.5287], ["N", 0.1667, 0.8333, 0.5287], ["N", 0.0, 0.0, 0.5287], ["N", 0.1667, 0.3333, 0.5287], ["N", 0.3333, 0.6667, 0.5287], ["N", 0.3333, 0.1667, 0.5287], ["N", 0.5, 0.5, 0.5287], ["N", 0.6667, 0.8333, 0.5287], ["N", 0.5, 0.0, 0.5287], ["N", 0.6667, 0.3333, 0.5287], ["N", 0.8333, 0.6667, 0.5287], ["N", 0.8333, 0.1667, 0.5287], ["Ga", 0.0, 0.5, 0.487], ["Ga", 0.1667, 0.8333, 0.487], ["Ga", 0.0, 0.0, 0.487], ["Ga", 0.1667, 0.3333, 0.487], ["Ga", 0.3333, 0.6667, 0.487], ["Ga", 0.3333, 0.1667, 0.487], ["Ga", 0.5, 0.5, 0.487], ["Ga", 0.6667, 0.8333, 0.487], ["Ga", 0.5, 0.0, 0.487], ["Ga", 0.6667, 0.3333, 0.487], ["Ga", 0.8333, 0.6667, 0.487], ["Ga", 0.8333, 0.1667, 0.487], ["N", 0.1667, 0.6667, 0.4734], ["N", 0.3333, 1.0, 0.4734], ["N", 0.1667, 0.1667, 0.4734], ["N", 0.3333, 0.5, 0.4734], ["N", 0.5, 0.8333, 0.4734], ["N", 0.5, 0.3333, 0.4734], ["N", 0.6667, 0.6667, 0.4734], ["N", 0.8333, 1.0, 0.4734], ["N", 0.6667, 0.1667, 0.4734], ["N", 0.8333, 0.5, 0.4734], ["N", 0.0, 0.8333, 0.4734], ["N", 1.0, 0.3333, 0.4734], ["Ga", 0.1667, 0.6667, 0.4317], ["Ga", 0.3333, 1.0, 0.4317], ["Ga", 0.1667, 0.1667, 0.4317], ["Ga", 0.3333, 0.5, 0.4317], ["Ga", 0.5, 0.8333, 0.4317], ["Ga", 0.5, 0.3333, 0.4317], ["Ga", 0.6667, 0.6667, 0.4317], ["Ga", 0.8333, 1.0, 0.4317], ["Ga", 0.6667, 0.1667, 0.4317], ["Ga", 0.8333, 0.5, 0.4317], ["Ga", 0.0, 0.8333, 0.4317], ["Ga", 1.0, 0.3333, 0.4317], ["N", 0.0, 0.5, 0.418], ["N", 0.1667, 0.8333, 0.418], ["N", 0.0, 0.0, 0.418], ["N", 0.1667, 0.3333, 0.418], ["N", 0.3333, 0.6667, 0.418], ["N", 0.3333, 0.1667, 0.418], ["N", 0.5, 0.5, 0.418], ["N", 0.6667, 0.8333, 0.418], ["N", 0.5, 0.0, 0.418], ["N", 0.6667, 0.3333, 0.418], ["N", 0.8333, 0.6667, 0.418], ["N", 0.8333, 0.1667, 0.418], ["Ga", 0.0, 0.5, 0.3764], ["Ga", 0.1667, 0.8333, 0.3764], ["Ga", 0.0, 0.0, 0.3764], ["Ga", 0.1667, 0.3333, 0.3764], ["Ga", 0.3333, 0.6667, 0.3764], ["Ga", 0.3333, 0.1667, 0.3764], ["Ga", 0.5, 0.5, 0.3764], ["Ga", 0.6667, 0.8333, 0.3764], ["Ga", 0.5, 0.0, 0.3764], ["Ga", 0.6667, 0.3333, 0.3764], ["Ga", 0.8333, 0.6667, 0.3764], ["Ga", 0.8333, 0.1667, 0.3764], ["N", 0.1667, 0.6667, 0.3627], ["N", 0.3333, 1.0, 0.3627], ["N", 0.1667, 0.1667, 0.3627], ["N", 0.3333, 0.5, 0.3627], ["N", 0.5, 0.8333, 0.3627], ["N", 0.5, 0.3333, 0.3627], ["N", 0.6667, 0.6667, 0.3627], ["N", 0.8333, 1.0, 0.3627], ["N", 0.6667, 0.1667, 0.3627], ["N", 0.8333, 0.5, 0.3627], ["N", 0.0, 0.8333, 0.3627], ["N", 1.0, 0.3333, 0.3627], ["H", 0.3333, 1.0, 0.341], ["H", 0.1667, 0.1667, 0.341], ["H", 0.3333, 0.5, 0.341], ["H", 0.5, 0.8333, 0.341], ["H", 0.6667, 0.6667, 0.341], ["H", 0.6667, 0.1667, 0.341], ["H", 0.8333, 0.5, 0.341], ["H", 0.0, 0.8333, 0.341], ["H", 1.0, 0.3333, 0.341], ["Ga", 0.0084, 0.5004, 0.9992], ["Ga", 0.167, 0.8354, 0.0002], ["Ga", 0.0008, 0.9965, 0.0002], ["Ga", 0.1731, 0.3339, 0.0003], ["Ga", 0.3354, 0.6726, 0.0014], ["Ga", 0.332, 0.1646, 0.0074], ["Ga", 0.5058, 0.4999, 0.9999], ["Ga", 0.665, 0.8271, 0.9993], ["Ga", 0.511, 0.0071, 0.9988], ["Ga", 0.6707, 0.3339, 0.0019], ["Ga", 0.8416, 0.6721, 0.9974], ["Ga", 0.8444, 0.1682, 0.0011], ["N", 0.1691, 0.6703, 0.0141], ["N", 0.3399, 0.0007, 0.0137], ["N", 0.1659, 0.1632, 0.0157], ["N", 0.3405, 0.5053, 0.0125], ["N", 0.5057, 0.8384, 0.0137], ["N", 0.5011, 0.3319, 0.0145], ["N", 0.6721, 0.6658, 0.0133], ["N", 0.8313, 0.9944, 0.0132], ["N", 0.6759, 0.1699, 0.0139], ["N", 0.8394, 0.5032, 0.0119], ["N", 0.0024, 0.8331, 0.0144], ["N", 0.0081, 0.3357, 0.0145], ["Ga", 0.1666, 0.667, 0.0554], ["Ga", 0.3341, 0.9981, 0.0559], ["Ga", 0.1648, 0.1659, 0.0567], ["Ga", 0.3344, 0.5007, 0.0549], ["Ga", 0.5017, 0.8344, 0.0552], ["Ga", 0.5013, 0.3347, 0.0565], ["Ga", 0.6684, 0.6673, 0.0549], ["Ga", 0.8325, 0.9987, 0.055], ["Ga", 0.6678, 0.1665, 0.0554], ["Ga", 0.8355, 0.502, 0.0545], ["Ga", 0.9999, 0.833, 0.0554], ["Ga", 0.0009, 0.334, 0.0556], ["N", 0.0, 0.5, 0.069], ["N", 0.1667, 0.8333, 0.069], ["N", 0.0, 0.0, 0.069], ["N", 0.1667, 0.3333, 0.069], ["N", 0.3333, 0.6667, 0.069], ["N", 0.3333, 0.1667, 0.069], ["N", 0.5, 0.5, 0.069], ["N", 0.6667, 0.8333, 0.069], ["N", 0.5, 0.0, 0.069], ["N", 0.6667, 0.3333, 0.069], ["N", 0.8333, 0.6667, 0.069], ["N", 0.8333, 0.1667, 0.069], ["Ga", 0.0, 0.5, 0.1106], ["Ga", 0.1667, 0.8333, 0.1106], ["Ga", 0.0, 0.0, 0.1106], ["Ga", 0.1667, 0.3333, 0.1106], ["Ga", 0.3333, 0.6667, 0.1106], ["Ga", 0.3333, 0.1667, 0.1106], ["Ga", 0.5, 0.5, 0.1106], ["Ga", 0.6667, 0.8333, 0.1106], ["Ga", 0.5, 0.0, 0.1106], ["Ga", 0.6667, 0.3333, 0.1106], ["Ga", 0.8333, 0.6667, 0.1106], ["Ga", 0.8333, 0.1667, 0.1106], ["N", 0.1667, 0.6667, 0.1243], ["N", 0.3333, 1.0, 0.1243], ["N", 0.1667, 0.1667, 0.1243], ["N", 0.3333, 0.5, 0.1243], ["N", 0.5, 0.8333, 0.1243], ["N", 0.5, 0.3333, 0.1243], ["N", 0.6667, 0.6667, 0.1243], ["N", 0.8333, 1.0, 0.1243], ["N", 0.6667, 0.1667, 0.1243], ["N", 0.8333, 0.5, 0.1243], ["N", 0.0, 0.8333, 0.1243], ["N", 1.0, 0.3333, 0.1243], ["Ga", 0.1667, 0.6667, 0.166], ["Ga", 0.3333, 1.0, 0.166], ["Ga", 0.1667, 0.1667, 0.166], ["Ga", 0.3333, 0.5, 0.166], ["Ga", 0.5, 0.8333, 0.166], ["Ga", 0.5, 0.3333, 0.166], ["Ga", 0.6667, 0.6667, 0.166], ["Ga", 0.8333, 1.0, 0.166], ["Ga", 0.6667, 0.1667, 0.166], ["Ga", 0.8333, 0.5, 0.166], ["Ga", 0.0, 0.8333, 0.166], ["Ga", 1.0, 0.3333, 0.166], ["N", 0.0, 0.5, 0.1796], ["N", 0.1667, 0.8333, 0.1796], ["N", 0.0, 0.0, 0.1796], ["N", 0.1667, 0.3333, 0.1796], ["N", 0.3333, 0.6667, 0.1796], ["N", 0.3333, 0.1667, 0.1796], ["N", 0.5, 0.5, 0.1796], ["N", 0.6667, 0.8333, 0.1796], ["N", 0.5, 0.0, 0.1796], ["N", 0.6667, 0.3333, 0.1796], ["N", 0.8333, 0.6667, 0.1796], ["N", 0.8333, 0.1667, 0.1796], ["Ga", 0.0, 0.5, 0.2213], ["Ga", 0.1667, 0.8333, 0.2213], ["Ga", 0.0, 0.0, 0.2213], ["Ga", 0.1667, 0.3333, 0.2213], ["Ga", 0.3333, 0.6667, 0.2213], ["Ga", 0.3333, 0.1667, 0.2213], ["Ga", 0.5, 0.5, 0.2213], ["Ga", 0.6667, 0.8333, 0.2213], ["Ga", 0.5, 0.0, 0.2213], ["Ga", 0.6667, 0.3333, 0.2213], ["Ga", 0.8333, 0.6667, 0.2213], ["Ga", 0.8333, 0.1667, 0.2213], ["N", 0.1667, 0.6667, 0.2349], ["N", 0.3333, 1.0, 0.2349], ["N", 0.1667, 0.1667, 0.2349], ["N", 0.3333, 0.5, 0.2349], ["N", 0.5, 0.8333, 0.2349], ["N", 0.5, 0.3333, 0.2349], ["N", 0.6667, 0.6667, 0.2349], ["N", 0.8333, 1.0, 0.2349], ["N", 0.6667, 0.1667, 0.2349], ["N", 0.8333, 0.5, 0.2349], ["N", 0.0, 0.8333, 0.2349], ["N", 1.0, 0.3333, 0.2349], ["H", 0.3333, 1.0, 0.2566], ["H", 0.1667, 0.1667, 0.2566], ["H", 0.3333, 0.5, 0.2566], ["H", 0.5, 0.8333, 0.2566], ["H", 0.6667, 0.6667, 0.2566], ["H", 0.6667, 0.1667, 0.2566], ["H", 0.8333, 0.5, 0.2566], ["H", 0.0, 0.8333, 0.2566], ["H", 1.0, 0.3333, 0.2566], ["Si", 0.8343, 0.8215, 0.7142], ["O", 0.1428, 0.6455, 0.7037], ["O", 0.4979, 0.833, 0.9173], ["O", 0.8441, 0.8041, 0.852], ["Si", 0.5198, 0.7231, 0.7114], ["O", 0.6749, 0.8904, 0.8729], ["O", 0.816, 0.8246, 0.7965], ["O", 0.6513, 0.3139, 0.9624], ["O", 0.1499, 0.0938, 0.9172], ["O", 0.2672, 0.9277, 0.9075], ["O", 0.5004, 0.644, 0.6817], ["Sc", 0.0955, 0.7972, 0.7074], ["O", 0.5875, 0.1192, 0.8009], ["O", 0.1545, 0.6432, 0.9136], ["Si", 0.471, 0.7186, 0.9421], ["O", 0.0102, 0.379, 0.7302], ["Sc", 0.3773, 0.8323, 0.7407], ["O", 0.6402, 0.6637, 0.8902], ["Si", 0.4964, 0.6535, 0.6477], ["O", 0.0179, 0.5406, 0.6343], ["O", 0.2412, 0.8384, 0.6314], ["O", 0.1259, 0.3962, 0.9174], ["O", 0.2004, 0.3672, 0.7591], ["Sc", 0.4923, 0.648, 0.8566], ["O", 0.3149, 0.3416, 0.8977], ["Sc", 0.7311, 0.2, 0.9407], ["O", 0.4964, 0.0372, 0.6381], ["O", 0.8268, 0.8296, 0.6798], ["O", 0.3802, 0.63, 0.7322], ["O", 0.9963, 0.9975, 0.9618], ["Si", 0.5833, 0.1964, 0.7151], ["O", 0.483, 0.2619, 0.7081], ["Sc", 0.3078, 0.067, 0.7495], ["O", 0.6744, 0.4722, 0.9191], ["Si", 0.3659, 0.3095, 0.714], ["Si", 0.4612, 0.1365, 0.8125], ["O", 0.312, 0.3491, 0.6854], ["O", 0.7536, 0.5762, 0.8181], ["O", 0.3486, 0.6554, 0.6376], ["Si", 0.3511, 0.4964, 0.7547], ["O", 0.8707, 0.1803, 0.962], ["O", 0.3103, 0.7665, 0.7862], ["O", 0.0027, 0.7384, 0.667], ["Sc", 0.8494, 0.514, 0.6552], ["O", 0.0019, 0.5555, 0.8668], ["O", 0.6236, 0.7974, 0.6356], ["Si", 0.2883, 0.4689, 0.9043], ["O", 0.7234, 0.0904, 0.9086], ["O", 0.8554, 0.8671, 0.9106], ["O", 0.525, 0.0281, 0.9597], ["Si", 0.0376, 0.4698, 0.703], ["O", 0.1766, 0.8651, 0.9617], ["Sc", 0.7698, 0.9067, 0.7657], ["O", 0.4858, 0.7666, 0.8258], ["O", 0.9094, 0.9656, 0.7322], ["Si", 0.6028, 0.9557, 0.8935], ["O", 0.4237, 0.594, 0.7827], ["Si", 0.4473, 0.7474, 0.7931], ["Si", 0.0511, 0.4875, 0.9284], ["Sc", 0.0396, 0.8811, 0.9316], ["O", 0.3492, 0.1365, 0.8788], ["O", 0.1419, 0.4587, 0.6778], ["O", 0.8863, 0.3968, 0.9191], ["O", 0.9806, 0.7216, 0.9004], ["Si", 0.8597, 0.7458, 0.8196], ["O", 0.7719, 0.1402, 0.6378], ["Si", 0.0985, 0.6942, 0.8847], ["O", 0.4416, 0.4387, 0.7368], ["O", 0.8637, 0.7067, 0.9587], ["O", 0.9078, 0.7333, 0.7222], ["O", 0.2141, 0.8156, 0.8623], ["Sc", 0.0448, 0.1743, 0.941], ["O", 0.3729, 0.0202, 0.8378], ["Sc", 0.3408, 0.8852, 0.9405], ["O", 0.4829, 0.0571, 0.7365], ["Si", 0.6531, 0.1661, 0.6508], ["O", 0.8048, 0.6624, 0.6348], ["O", 0.1936, 0.298, 0.9642], ["O", 0.2822, 0.9341, 0.6817], ["O", 0.3229, 0.0576, 0.7909], ["O", 0.3152, 0.5644, 0.8773], ["Sc", 0.1862, 0.6615, 0.6586], ["O", 0.5516, 0.4866, 0.9624], ["Sc", 0.2175, 0.8491, 0.8139], ["O", 0.5107, 0.5018, 0.8408], ["Sc", 0.0326, 0.212, 0.7367], ["O", 0.0224, 0.7875, 0.8152], ["O", 0.0591, 0.5059, 0.9623], ["Si", 0.3416, 0.9826, 0.8742], ["O", 0.8459, 0.112, 0.7652], ["Si", 0.7704, 0.8146, 0.8807], ["O", 0.3085, 0.1119, 0.6369], ["O", 0.4895, 0.5156, 0.6349], ["Sc", 0.6768, 0.1282, 0.7653], ["Sc", 0.7081, 0.6656, 0.9327], ["O", 0.5062, 0.8593, 0.7086], ["O", 0.1492, 0.2939, 0.6388], ["Si", 0.5679, 0.3726, 0.9431], ["Si", 0.3253, 0.987, 0.6498], ["O", 0.0428, 0.2025, 0.6937], ["O", 0.6153, 0.7622, 0.9594], ["O", 0.8971, 0.4507, 0.6881], ["O", 0.6774, 0.4005, 0.8605], ["O", 0.4924, 0.9889, 0.879], ["Si", 0.1572, 0.3146, 0.6728], ["O", 0.6689, 0.7543, 0.7264], ["O", 0.5176, 0.3006, 0.8158], ["O", 0.561, 0.8698, 0.7702], ["O", 0.4259, 0.2371, 0.9319], ["O", 0.9887, 0.9432, 0.6357], ["Si", 0.3083, 0.1969, 0.906], ["Si", 0.6154, 0.4453, 0.834], ["O", 0.3558, 0.7234, 0.9627], ["O", 0.2131, 0.8696, 0.7423], ["O", 0.628, 0.1609, 0.6845], ["O", 0.4034, 0.5645, 0.9291], ["Si", 0.909, 0.8041, 0.654], ["Sc", 0.8233, 0.4928, 0.8875], ["O", 0.7084, 0.2747, 0.7369], ["O", 0.6825, 0.3201, 0.6378], ["O", 0.2356, 0.1745, 0.7297]]}, "structure_after_r2scan": {"lattice_angstrom": [[9.567, 5.524, 0.0], [-9.567, 5.524, 0.0], [0.0, 0.0, 46.947]], "sites_fractional": [["Ga", 0.9981, 0.4997, 0.5965], ["Ga", 0.1664, 0.8292, 0.5941], ["Ga", 0.9962, 0.9941, 0.5995], ["Ga", 0.1597, 0.3279, 0.6007], ["Ga", 0.3281, 0.6629, 0.5976], ["Ga", 0.3242, 0.1586, 0.5998], ["Ga", 0.4934, 0.4981, 0.5974], ["Ga", 0.6589, 0.8288, 0.5985], ["Ga", 0.4938, 0.9981, 0.596], ["Ga", 0.6597, 0.3287, 0.5965], ["Ga", 0.8254, 0.6675, 0.5953], ["Ga", 0.8237, 0.1618, 0.6007], ["N", 0.1646, 0.6614, 0.5823], ["N", 0.3311, 0.0006, 0.5823], ["N", 0.1609, 0.1624, 0.5855], ["N", 0.3235, 0.494, 0.5842], ["N", 0.4934, 0.832, 0.584], ["N", 0.4918, 0.3284, 0.5855], ["N", 0.6593, 0.6647, 0.5826], ["N", 0.8287, 0.9974, 0.5861], ["N", 0.6614, 0.1637, 0.5835], ["N", 0.827, 0.4978, 0.5843], ["N", 0.9981, 0.8294, 0.5833], ["N", 0.9919, 0.3277, 0.5858], ["Ga", 0.1671, 0.6658, 0.5415], ["Ga", 0.3339, 0.0013, 0.5416], ["Ga", 0.1661, 0.1664, 0.5435], ["Ga", 0.3312, 0.4987, 0.5428], ["Ga", 0.4991, 0.833, 0.5424], ["Ga", 0.4981, 0.3324, 0.5431], ["Ga", 0.6652, 0.6666, 0.5418], ["Ga", 0.8328, 1.0, 0.5437], ["Ga", 0.6667, 0.1662, 0.5422], ["Ga", 0.8327, 0.4999, 0.5423], ["Ga", 0.9999, 0.8336, 0.542], ["Ga", 0.9992, 0.3317, 0.5435], ["N", 0.0, 0.5, 0.5287], ["N", 0.1667, 0.8333, 0.5287], ["N", 0.0, 0.0, 0.5287], ["N", 0.1667, 0.3333, 0.5287], ["N", 0.3333, 0.6667, 0.5287], ["N", 0.3333, 0.1667, 0.5287], ["N", 0.5, 0.5, 0.5287], ["N", 0.6667, 0.8333, 0.5287], ["N", 0.5, 0.0, 0.5287], ["N", 0.6667, 0.3333, 0.5287], ["N", 0.8333, 0.6667, 0.5287], ["N", 0.8333, 0.1667, 0.5287], ["Ga", 0.0, 0.5, 0.487], ["Ga", 0.1667, 0.8333, 0.487], ["Ga", 0.0, 0.0, 0.487], ["Ga", 0.1667, 0.3333, 0.487], ["Ga", 0.3333, 0.6667, 0.487], ["Ga", 0.3333, 0.1667, 0.487], ["Ga", 0.5, 0.5, 0.487], ["Ga", 0.6667, 0.8333, 0.487], ["Ga", 0.5, 0.0, 0.487], ["Ga", 0.6667, 0.3333, 0.487], ["Ga", 0.8333, 0.6667, 0.487], ["Ga", 0.8333, 0.1667, 0.487], ["N", 0.1667, 0.6667, 0.4734], ["N", 0.3333, 1.0, 0.4734], ["N", 0.1667, 0.1667, 0.4734], ["N", 0.3333, 0.5, 0.4734], ["N", 0.5, 0.8333, 0.4734], ["N", 0.5, 0.3333, 0.4734], ["N", 0.6667, 0.6667, 0.4734], ["N", 0.8333, 1.0, 0.4734], ["N", 0.6667, 0.1667, 0.4734], ["N", 0.8333, 0.5, 0.4734], ["N", 0.0, 0.8333, 0.4734], ["N", 1.0, 0.3333, 0.4734], ["Ga", 0.1667, 0.6667, 0.4317], ["Ga", 0.3333, 1.0, 0.4317], ["Ga", 0.1667, 0.1667, 0.4317], ["Ga", 0.3333, 0.5, 0.4317], ["Ga", 0.5, 0.8333, 0.4317], ["Ga", 0.5, 0.3333, 0.4317], ["Ga", 0.6667, 0.6667, 0.4317], ["Ga", 0.8333, 1.0, 0.4317], ["Ga", 0.6667, 0.1667, 0.4317], ["Ga", 0.8333, 0.5, 0.4317], ["Ga", 0.0, 0.8333, 0.4317], ["Ga", 1.0, 0.3333, 0.4317], ["N", 0.0, 0.5, 0.418], ["N", 0.1667, 0.8333, 0.418], ["N", 0.0, 0.0, 0.418], ["N", 0.1667, 0.3333, 0.418], ["N", 0.3333, 0.6667, 0.418], ["N", 0.3333, 0.1667, 0.418], ["N", 0.5, 0.5, 0.418], ["N", 0.6667, 0.8333, 0.418], ["N", 0.5, 0.0, 0.418], ["N", 0.6667, 0.3333, 0.418], ["N", 0.8333, 0.6667, 0.418], ["N", 0.8333, 0.1667, 0.418], ["Ga", 0.0, 0.5, 0.3764], ["Ga", 0.1667, 0.8333, 0.3764], ["Ga", 0.0, 0.0, 0.3764], ["Ga", 0.1667, 0.3333, 0.3764], ["Ga", 0.3333, 0.6667, 0.3764], ["Ga", 0.3333, 0.1667, 0.3764], ["Ga", 0.5, 0.5, 0.3764], ["Ga", 0.6667, 0.8333, 0.3764], ["Ga", 0.5, 0.0, 0.3764], ["Ga", 0.6667, 0.3333, 0.3764], ["Ga", 0.8333, 0.6667, 0.3764], ["Ga", 0.8333, 0.1667, 0.3764], ["N", 0.1667, 0.6667, 0.3627], ["N", 0.3333, 1.0, 0.3627], ["N", 0.1667, 0.1667, 0.3627], ["N", 0.3333, 0.5, 0.3627], ["N", 0.5, 0.8333, 0.3627], ["N", 0.5, 0.3333, 0.3627], ["N", 0.6667, 0.6667, 0.3627], ["N", 0.8333, 1.0, 0.3627], ["N", 0.6667, 0.1667, 0.3627], ["N", 0.8333, 0.5, 0.3627], ["N", 0.0, 0.8333, 0.3627], ["N", 1.0, 0.3333, 0.3627], ["H", 0.3333, 1.0, 0.341], ["H", 0.1667, 0.1667, 0.341], ["H", 0.3333, 0.5, 0.341], ["H", 0.5, 0.8333, 0.341], ["H", 0.6667, 0.6667, 0.341], ["H", 0.6667, 0.1667, 0.341], ["H", 0.8333, 0.5, 0.341], ["H", 0.0, 0.8333, 0.341], ["H", 1.0, 0.3333, 0.341], ["Ga", 0.0098, 0.5036, 0.9986], ["Ga", 0.1683, 0.8385, 0.9995], ["Ga", 0.0012, 0.9997, 0.9999], ["Ga", 0.1747, 0.3364, 0.9999], ["Ga", 0.3366, 0.6752, 0.0008], ["Ga", 0.3327, 0.1667, 0.0064], ["Ga", 0.507, 0.5019, 0.9994], ["Ga", 0.6656, 0.8296, 0.9989], ["Ga", 0.5127, 0.0098, 0.9983], ["Ga", 0.672, 0.336, 0.0013], ["Ga", 0.8424, 0.675, 0.9968], ["Ga", 0.8458, 0.1717, 0.0003], ["N", 0.1705, 0.6731, 0.0137], ["N", 0.3413, 0.0031, 0.0135], ["N", 0.167, 0.1655, 0.0154], ["N", 0.3423, 0.5081, 0.0124], ["N", 0.5065, 0.8403, 0.0135], ["N", 0.5024, 0.3338, 0.0141], ["N", 0.6728, 0.6682, 0.013], ["N", 0.8317, 0.9975, 0.0129], ["N", 0.6775, 0.1726, 0.0137], ["N", 0.8406, 0.5056, 0.0116], ["N", 0.0036, 0.836, 0.0141], ["N", 0.0099, 0.3391, 0.0142], ["Ga", 0.1667, 0.6673, 0.055], ["Ga", 0.3343, 0.9985, 0.0555], ["Ga", 0.165, 0.1661, 0.0564], ["Ga", 0.3346, 0.5012, 0.0547], ["Ga", 0.5017, 0.8348, 0.0549], ["Ga", 0.5013, 0.3346, 0.0561], ["Ga", 0.6685, 0.6677, 0.0546], ["Ga", 0.8324, 0.9991, 0.0548], ["Ga", 0.668, 0.1668, 0.0551], ["Ga", 0.8357, 0.5024, 0.0542], ["Ga", 0.0, 0.8333, 0.055], ["Ga", 0.0012, 0.3345, 0.0552], ["N", 0.0, 0.5, 0.069], ["N", 0.1667, 0.8333, 0.069], ["N", 0.0, 0.0, 0.069], ["N", 0.1667, 0.3333, 0.069], ["N", 0.3333, 0.6667, 0.069], ["N", 0.3333, 0.1667, 0.069], ["N", 0.5, 0.5, 0.069], ["N", 0.6667, 0.8333, 0.069], ["N", 0.5, 0.0, 0.069], ["N", 0.6667, 0.3333, 0.069], ["N", 0.8333, 0.6667, 0.069], ["N", 0.8333, 0.1667, 0.069], ["Ga", 0.0, 0.5, 0.1106], ["Ga", 0.1667, 0.8333, 0.1106], ["Ga", 0.0, 0.0, 0.1106], ["Ga", 0.1667, 0.3333, 0.1106], ["Ga", 0.3333, 0.6667, 0.1106], ["Ga", 0.3333, 0.1667, 0.1106], ["Ga", 0.5, 0.5, 0.1106], ["Ga", 0.6667, 0.8333, 0.1106], ["Ga", 0.5, 0.0, 0.1106], ["Ga", 0.6667, 0.3333, 0.1106], ["Ga", 0.8333, 0.6667, 0.1106], ["Ga", 0.8333, 0.1667, 0.1106], ["N", 0.1667, 0.6667, 0.1243], ["N", 0.3333, 1.0, 0.1243], ["N", 0.1667, 0.1667, 0.1243], ["N", 0.3333, 0.5, 0.1243], ["N", 0.5, 0.8333, 0.1243], ["N", 0.5, 0.3333, 0.1243], ["N", 0.6667, 0.6667, 0.1243], ["N", 0.8333, 1.0, 0.1243], ["N", 0.6667, 0.1667, 0.1243], ["N", 0.8333, 0.5, 0.1243], ["N", 0.0, 0.8333, 0.1243], ["N", 1.0, 0.3333, 0.1243], ["Ga", 0.1667, 0.6667, 0.166], ["Ga", 0.3333, 1.0, 0.166], ["Ga", 0.1667, 0.1667, 0.166], ["Ga", 0.3333, 0.5, 0.166], ["Ga", 0.5, 0.8333, 0.166], ["Ga", 0.5, 0.3333, 0.166], ["Ga", 0.6667, 0.6667, 0.166], ["Ga", 0.8333, 1.0, 0.166], ["Ga", 0.6667, 0.1667, 0.166], ["Ga", 0.8333, 0.5, 0.166], ["Ga", 0.0, 0.8333, 0.166], ["Ga", 1.0, 0.3333, 0.166], ["N", 0.0, 0.5, 0.1796], ["N", 0.1667, 0.8333, 0.1796], ["N", 0.0, 0.0, 0.1796], ["N", 0.1667, 0.3333, 0.1796], ["N", 0.3333, 0.6667, 0.1796], ["N", 0.3333, 0.1667, 0.1796], ["N", 0.5, 0.5, 0.1796], ["N", 0.6667, 0.8333, 0.1796], ["N", 0.5, 0.0, 0.1796], ["N", 0.6667, 0.3333, 0.1796], ["N", 0.8333, 0.6667, 0.1796], ["N", 0.8333, 0.1667, 0.1796], ["Ga", 0.0, 0.5, 0.2213], ["Ga", 0.1667, 0.8333, 0.2213], ["Ga", 0.0, 0.0, 0.2213], ["Ga", 0.1667, 0.3333, 0.2213], ["Ga", 0.3333, 0.6667, 0.2213], ["Ga", 0.3333, 0.1667, 0.2213], ["Ga", 0.5, 0.5, 0.2213], ["Ga", 0.6667, 0.8333, 0.2213], ["Ga", 0.5, 0.0, 0.2213], ["Ga", 0.6667, 0.3333, 0.2213], ["Ga", 0.8333, 0.6667, 0.2213], ["Ga", 0.8333, 0.1667, 0.2213], ["N", 0.1667, 0.6667, 0.2349], ["N", 0.3333, 1.0, 0.2349], ["N", 0.1667, 0.1667, 0.2349], ["N", 0.3333, 0.5, 0.2349], ["N", 0.5, 0.8333, 0.2349], ["N", 0.5, 0.3333, 0.2349], ["N", 0.6667, 0.6667, 0.2349], ["N", 0.8333, 1.0, 0.2349], ["N", 0.6667, 0.1667, 0.2349], ["N", 0.8333, 0.5, 0.2349], ["N", 0.0, 0.8333, 0.2349], ["N", 1.0, 0.3333, 0.2349], ["H", 0.3333, 1.0, 0.2566], ["H", 0.1667, 0.1667, 0.2566], ["H", 0.3333, 0.5, 0.2566], ["H", 0.5, 0.8333, 0.2566], ["H", 0.6667, 0.6667, 0.2566], ["H", 0.6667, 0.1667, 0.2566], ["H", 0.8333, 0.5, 0.2566], ["H", 0.0, 0.8333, 0.2566], ["H", 1.0, 0.3333, 0.2566], ["Si", 0.8207, 0.8215, 0.716], ["O", 0.1089, 0.6309, 0.7059], ["O", 0.5013, 0.8396, 0.9165], ["O", 0.8517, 0.8139, 0.8517], ["Si", 0.5116, 0.724, 0.712], ["O", 0.6767, 0.892, 0.8722], ["O", 0.8129, 0.8431, 0.7969], ["O", 0.6563, 0.3188, 0.9618], ["O", 0.1554, 0.0974, 0.9171], ["O", 0.2924, 0.9425, 0.9057], ["O", 0.4864, 0.6441, 0.6822], ["Sc", 0.0866, 0.796, 0.7099], ["O", 0.6194, 0.1602, 0.7937], ["O", 0.1609, 0.6566, 0.9125], ["Si", 0.4744, 0.7262, 0.9415], ["O", 0.9515, 0.3567, 0.7307], ["Sc", 0.395, 0.8577, 0.7431], ["O", 0.6498, 0.6683, 0.8896], ["Si", 0.4842, 0.6527, 0.6482], ["O", 0.0115, 0.5451, 0.6346], ["O", 0.2325, 0.8336, 0.6306], ["O", 0.1336, 0.4086, 0.9179], ["O", 0.1708, 0.3747, 0.7532], ["Sc", 0.4973, 0.6552, 0.8566], ["O", 0.3159, 0.3452, 0.8979], ["Sc", 0.741, 0.212, 0.939], ["O", 0.4917, 0.0346, 0.6381], ["O", 0.8201, 0.8292, 0.6812], ["O", 0.3696, 0.6351, 0.732], ["O", 0.9961, 0.007, 0.9617], ["Si", 0.566, 0.2044, 0.7148], ["O", 0.4396, 0.241, 0.7092], ["Sc", 0.3092, 0.0797, 0.7475], ["O", 0.6799, 0.478, 0.9186], ["Si", 0.3338, 0.304, 0.7147], ["Si", 0.4861, 0.1558, 0.8087], ["O", 0.2863, 0.3465, 0.6858], ["O", 0.7646, 0.5938, 0.8161], ["O", 0.3355, 0.6528, 0.6384], ["Si", 0.327, 0.4972, 0.7533], ["O", 0.8771, 0.1929, 0.9615], ["O", 0.2995, 0.7723, 0.7876], ["O", 0.994, 0.7381, 0.6685], ["Sc", 0.8384, 0.5164, 0.6539], ["O", 0.0118, 0.5782, 0.8653], ["O", 0.6124, 0.7957, 0.6358], ["Si", 0.2939, 0.4755, 0.9042], ["O", 0.7333, 0.0913, 0.9091], ["O", 0.8567, 0.8756, 0.9107], ["O", 0.5287, 0.0323, 0.9594], ["Si", 0.0031, 0.4579, 0.7039], ["O", 0.1788, 0.8735, 0.9612], ["Sc", 0.7527, 0.9244, 0.7678], ["O", 0.4716, 0.7614, 0.8263], ["O", 0.8842, 0.9681, 0.7329], ["Si", 0.61, 0.962, 0.893], ["O", 0.3822, 0.5763, 0.7837], ["Si", 0.4244, 0.7351, 0.7942], ["Si", 0.0574, 0.5006, 0.9274], ["Sc", 0.0354, 0.8867, 0.9322], ["O", 0.3547, 0.1464, 0.8769], ["O", 0.1149, 0.4513, 0.6799], ["O", 0.894, 0.4079, 0.9172], ["O", 0.9929, 0.7413, 0.8999], ["Si", 0.8656, 0.7648, 0.8183], ["O", 0.7669, 0.1466, 0.6384], ["Si", 0.1102, 0.7152, 0.8836], ["O", 0.4165, 0.432, 0.7374], ["O", 0.864, 0.714, 0.9584], ["O", 0.9039, 0.7441, 0.7249], ["O", 0.2244, 0.8374, 0.8604], ["Sc", 0.0501, 0.1826, 0.9402], ["O", 0.4025, 0.0407, 0.8352], ["Sc", 0.3437, 0.8924, 0.9399], ["O", 0.4802, 0.0658, 0.7348], ["Si", 0.6453, 0.1699, 0.651], ["O", 0.8006, 0.6691, 0.6348], ["O", 0.199, 0.3038, 0.9638], ["O", 0.2748, 0.9086, 0.6805], ["O", 0.3423, 0.0729, 0.7887], ["O", 0.3195, 0.5698, 0.8772], ["Sc", 0.1734, 0.6664, 0.6611], ["O", 0.5543, 0.4892, 0.962], ["Sc", 0.2262, 0.8731, 0.8126], ["O", 0.5208, 0.5154, 0.8392], ["Sc", 0.011, 0.1985, 0.7349], ["O", 0.0293, 0.8129, 0.8132], ["O", 0.0587, 0.5177, 0.9614], ["Si", 0.3605, 0.9996, 0.8718], ["O", 0.8442, 0.1318, 0.765], ["Si", 0.7768, 0.8218, 0.8804], ["O", 0.3025, 0.1051, 0.6378], ["O", 0.4808, 0.5158, 0.6354], ["Sc", 0.7707, 0.2589, 0.7647], ["Sc", 0.7057, 0.6685, 0.9322], ["O", 0.5123, 0.8678, 0.71], ["O", 0.1325, 0.2982, 0.6386], ["Si", 0.5726, 0.3773, 0.9423], ["Si", 0.3198, 0.9782, 0.6496], ["O", 0.0152, 0.1934, 0.6921], ["O", 0.6176, 0.7688, 0.9592], ["O", 0.869, 0.4404, 0.6865], ["O", 0.6905, 0.4175, 0.8584], ["O", 0.5113, 0.0059, 0.8771], ["Si", 0.1328, 0.3119, 0.6728], ["O", 0.655, 0.7426, 0.7269], ["O", 0.5319, 0.3177, 0.8136], ["O", 0.5412, 0.8463, 0.7713], ["O", 0.4319, 0.2417, 0.9307], ["O", 0.9836, 0.9455, 0.6367], ["Si", 0.3124, 0.2005, 0.9051], ["Si", 0.6271, 0.4619, 0.8319], ["O", 0.3577, 0.7275, 0.9622], ["O", 0.217, 0.8814, 0.7422], ["O", 0.6132, 0.1708, 0.6842], ["O", 0.413, 0.5725, 0.9285], ["Si", 0.9036, 0.8069, 0.6553], ["Sc", 0.8328, 0.5095, 0.8859], ["O", 0.6862, 0.3154, 0.7344], ["O", 0.6719, 0.3209, 0.6369], ["O", 0.2039, 0.1687, 0.7305]]}, "definitions": "The barrier for holes is the channel's valence edge less the insulator's, and that for electrons is the insulator's conduction edge less the channel's. By our own rule, the glass's valence edge passes over one filled level for every 20 anions, which in oxides usually puts it 0.2 to 0.7 eV under the highest, and with nitrogen can put it further. Its conduction edge passes over up to as many empty levels that are spread over fewer than ten atoms.", "run_times": ["r²SCAN and HSE06 on the channel's crystal (4 atoms): 11 s on 16 vCPUs (Intel Xeon).", "melt, quench and vibrations of the glass with PET-MAD, 6 runs (112 atoms): 978 to 3,005 s each on 4 vCPUs (AMD EPYC, Intel Xeon).", "r²SCAN relaxation of the glass in the DFT code, 6 runs (112 atoms): 117 to 459 s each on 16 vCPUs (AMD EPYC).", "levels of the glass in the DFT code, once with HSE06 and twice with dielectric-dependent PBE0, 6 runs (112 atoms): 226 to 379 s each on 16 vCPUs (AMD EPYC, Intel Xeon).", "melt and quench of the insulator on the channel with PET-MAD, 10 runs (289 atoms): 1,068 to 1,931 s each on 16 vCPUs (AMD EPYC, Intel Xeon).", "r²SCAN relaxation of the stack in the DFT code, 10 runs (379 atoms): 428 to 923 s each on 16 vCPUs (AMD EPYC, Intel Xeon)."]}